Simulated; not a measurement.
{"formula": "TiBe12", "space_group": "I4/mmm", "property": "relaxed structure and ground state", "method": {"name": "LDA", "program": "dft", "in_general": "The crystal is relaxed with density functional theory in a plane-wave PAW code, using LDA, the local density approximation, with spin. DFT starts from a learned potential's guess (PET-MAD or PET-OMat) where that lies near the starting structure, and from the starting structure too where the guess goes far. A few collinear magnetic orders are tried wherever a moment survives, and the relaxation keeps the starting symmetry unless such an order lowers it. All this is at 0 K, for perfectly ordered crystals, without zero-point energy, spin–orbit coupling, a Hubbard U or long-range dispersion forces.", "caveats": ["Its PAW files were made for PBE, and in tests two programs' LDA formation energies typically differed by 0.01 eV per atom, and by 0.02 in oxides."]}, "structure": {"cell": {"a": 7.206, "c": 4.084}, "sites": [["Ti", "2a", 0, 0, 0], ["Be", "8f", 0.25, 0.25, 0.25], ["Be", "8i", 0.3509, 0, 0], ["Be", "8j", 0.2827, 0.5, 0]], "relaxed_in": "LDA", "starting_structure": "a calculated one from the Materials Project", "before_relaxation": {"space_group": "I4/mmm", "cell": {"a": 7.325, "c": 4.164}, "sites": [["Ti", "2a", 0, 0, 0], ["Be", "8f", 0.25, 0.25, 0.25], ["Be", "8i", 0.3508, 0, 0], ["Be", "8j", 0.2829, 0.5, 0]]}}, "values": {"volume_Å3_per_atom": 8.16, "density_g_per_cm3": 2.44, "formation_energy_eV_per_atom": -0.144, "band_gap_eV": 0.0, "magnetic_order": "none"}, "notes_on_the_results": {"notes": ["Relaxed TiBe₁₂: space group I4/mmm, 13 atoms in the primitive cell, 8.16 Å³ per atom, 2.44 g/cm³", "Neighbours: Ti has 20 Be (4 at 2.53, 8 at 2.57 and 8 at 2.74 Å). Be1 has 10 Be (2 at 2.04, 4 at 2.08 and 4 at 2.19 Å) and 2 Ti at 2.74 Å [icosahedron]. Be2 has 13 Be at 2.15 to 2.55 Å and 1 Ti at 2.53 Å. Be3 has 10 Be at 2.08 to 2.30 Å and 2 Ti at 2.57 Å [distorted icosahedron].", "Formation energy: −0.144 eV per atom, from ω-Ti (space group P6/mmm; LDA puts this form 24 meV per atom lower than hcp Ti) and hcp Be (space group P6_3/mmc).", "Magnetism: no moments. No lower state came from starting with parallel or opposed spins.", "Band gap (LDA): none, so it is a metal. The density of states at the Fermi level, averaged over about 0.1 eV, is 0.23 per eV per atom."]}, "run_times": {"this_calculation": ["LDA single point, 7 runs: from 3 s (13 atoms, 320 k-points, light settings) to 21 s (13 atoms, 864 k-points) on 4 vCPUs, summing to 62 s.", "LDA single point, 2 runs (26 atoms, spin-polarised, light settings): 7 s (160 k-points) and 9 s (180 k-points) on 16 vCPUs.", "LDA relaxation (13 atoms, 360 k-points, 5 steps): 30 s on 4 vCPUs (Intel Xeon).", "LDA relaxation (13 atoms, 864 k-points, 6 steps): 5 s on 16 vCPUs (AMD EPYC).", "LDA single point with band energies (13 atoms, 500 k-points, bands at 195 k-points): 33 s on 4 vCPUs (Intel Xeon).", "Together these used 14 vCPU-minutes."]}}